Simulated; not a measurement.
{"formula": "(Cl3)(AsF6)", "space_group": "P2_1/c", "property": "relaxed structure and formation energy", "method": {"name": "r²SCAN+rVV10", "program": "dft", "known_error": "On crystals of molecules or chains in our tests, it missed measured formation enthalpies by 0.07 eV per atom and volumes by 3% on average; but in 131 F-rich crystals, r²SCAN+rVV10, mostly without a U, made every volume smaller than the measured one, by 6% on average. Its competing phases and elements may have used any of our builds. Put on one zero, their energies agreed within 0.13 meV per atom in nine of ten, but about one magnetic run in fifty ended in another state."}, "notes": ["The hull is built from a list of measured and predicted phases of these elements, in the same method. Most of those were relaxed by a learned potential and then loosely by DFT, which in a few left the potential's cell as it was.", "The cohesive energy is relative to free atoms, and not to free molecules.", "A label such as Cl1 counts that element's sites, in the structure's order.", "The formation energy is relative to grey As, Cl₂ molecules and F₂ molecules.", "In a crystal of molecules, the gap in r²SCAN+rVV10 was typically 35 to 45% narrower than by G₀W₀ in our tests."], "caution": "Some of these results are doubtful; see the notes after them.", "structure": {"cell": {"a": 7.02, "b": 10.661, "c": 11.118, "beta": 125.1}, "sites": [["As", "4e", 0.1383, 0.213, 0.3217], ["Cl", "4e", 0.2469, 0.5921, 0.5576], ["Cl", "4e", 0.301, 0.535, 0.1646], ["Cl", "4e", 0.4317, 0.5792, 0.7762], ["F", "4e", 0.0089, 0.5813, 0.2896], ["F", "4e", -0.0166, 0.6789, 0.0808], ["F", "4e", 0.103, 0.6953, 0.7992], ["F", "4e", 0.2821, 0.1607, 0.9348], ["F", "4e", 0.2562, 0.2608, 0.7241], ["F", "4e", 0.3718, 0.1149, 0.4425]], "relaxed_in": "r²SCAN+rVV10", "before_relaxation": {"source": "a calculated one from the Materials Cloud three-dimensional crystals database, as copied in the data set Massive Atomic Diversity", "space_group": "P2_1/c", "cell": {"a": 7.094, "b": 11.879, "c": 11.251, "beta": 124.8}, "sites": [["As", "4e", 0.1182, 0.2086, 0.3275], ["Cl", "4e", 0.2434, 0.5958, 0.5545], ["Cl", "4e", 0.3139, 0.5281, 0.1736], ["Cl", "4e", 0.4338, 0.5827, 0.7717], ["F", "4e", 0.0192, 0.5937, 0.3011], ["F", "4e", 0.0198, 0.6576, 0.0878], ["F", "4e", 0.1278, 0.7067, 0.7887], ["F", "4e", 0.2489, 0.1837, 0.9579], ["F", "4e", 0.2486, 0.247, 0.7412], ["F", "4e", 0.3513, 0.1152, 0.4412]]}}, "values": {"formation_energy_eV_per_atom": -1.563, "energy_above_hull_meV_per_atom": 0, "cohesive_energy_eV_per_atom": 2.79, "band_gap_eV": 2.63, "gap_is_direct": true, "least_direct_gap_eV": 2.63, "density_g_per_cm3": 2.88, "volume_Å3_per_atom": 17.02, "magnetic_order": "none", "dimensions_of_bonding": 0, "is_polar": false, "nearest_neighbours_Å": {"As–F": 1.72, "Cl–Cl": 2.0}, "neighbours": {"As": "6 F at 1.72 to 1.76 Å [AsF₆ octahedron]", "Cl1 and Cl2": "1 Cl at 2.00 Å", "Cl3": "2 Cl at 2.00 Å (106° apart)", "F1, F2, F3, F4, F5 and F6": "1 As at 1.72 to 1.76 Å"}, "lowest_mixture_of_other_formulas": [{"formula": "(Cl2)(AsF6)", "space_group": "C2/m", "share_of_atoms": 0.6, "formation_energy_eV_per_atom": -1.686, "structure_is_by_analogy": true}, {"formula": "(Cl5)(AsF6)", "space_group": "C2/c", "share_of_atoms": 0.4, "formation_energy_eV_per_atom": -1.322, "structure_is_by_analogy": true}], "energy_above_that_mixture_meV_per_atom": -22}, "measured": ["Measured: volume 17.96 Å³/atom (130 K, diffraction)."], "notes_on_the_results": {"notes": ["DFT reaches this structure both by itself and after a learned potential has taken the relaxation's first steps. No distortion of lower symmetry was looked for, except any that an order of spins or orbitals brings, so the crystal may be unstable against one.", "The crystal's relaxation moved far from the starting structure.", "The strongest bonds, judged by their lengths, form separate AsF₆ and Cl₃ groups, and the shortest contact between those is Cl–F at 2.41 Å.", "Another structure of this formula, one built by analogy with a form of AsBr₃F₆, in space group P-1, is level with the crystal, and has nearly the same volume.", "No moments survive from a start with parallel spins.", "The band gap is direct, at the zone-boundary point k = (0.5, 0, 0). The conduction bands are as low at a point near k = (0.4, 0, 0), to within 0.01 eV. Here k is in the reciprocal axes of the conventional cell."]}, "run_times": {"relaxation_and_ground_state": ["The learned potential PET-MAD, first guess at the structure, which DFT may not use (40 atoms): 13 s on 4 vCPUs (Intel Xeon).", "r²SCAN+rVV10 single point, 2 runs (40 atoms, 12 k-points, spin-polarised): 9 to 11 s each on 16 vCPUs (AMD EPYC).", "r²SCAN+rVV10 relaxation, 4 runs (40 atoms): from 7 s (12 k-points, 2 steps) to 29 s (60 k-points, 2 steps) on 16 vCPUs, summing to 85 s.", "r²SCAN+rVV10 single point with band energies, 3 runs (40 atoms, 16 k-points): from 7 s (bands at 10 k-points) to 52 s (bands at 69 k-points) on 16 vCPUs, summing to 96 s.", "Together these used 54 vCPU-minutes."]}}